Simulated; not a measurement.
{"formula": "Pb9TiO11", "space_group": "P4", "property": "Seebeck coefficient against doping and temperature", "of": {"carriers": "electrons"}, "method": {"name": "Boltzmann equation at a constant relaxation time, on HSE06's bands with spin–orbit coupling, as our own script fitted them to its levels and r²SCAN's", "program": "The DFT code and BoltzTraP2 26.3.1", "known_error": "In our only tests with gaps over 1 eV in r²SCAN, on three oxides and TiCoSb, whose gaps reach 2.2 eV, it fell short of all 14 measured coefficients, typically by a third. Our checks add no k-points between the lines that a note describes, so a value can occasionally be off by several times what they show, above all where many bands cross near an edge, as in a supercell."}, "notes": ["Each mass is that of one parabolic band with as many electrons and the same conductivity or Seebeck coefficient.", "The values without an axis are for grains of all orientations side by side.", "While one sign of carrier conducts, the coefficient depends on how the relaxation time changes with energy, and not on its length. The second set of values has scattering in proportion to the density of states, which in doped crystals missed measurements by more, nearly always falling short, and sometimes had the wrong sign.", "Doping only moves the Fermi level in the static crystal's bands, which is crude at 10²¹ per cm³. Phonon drag and polarons are left out, and whether the crystal can be so doped or so heated isn't calculated.", "The remaining notes are on the crystal's structure and ground state.", "The gap in r²SCAN+rVV10 is typically 20 to 30% too narrow, by our tests.", "With spin–orbit coupling a gap in r²SCAN+rVV10 is usually too narrow, so it needn't be nearer the real one than the gap without."], "structure": {"cell": {"a": 8.959, "c": 4.741}, "sites": [["Pb", "1a", 0, 0, 0], ["Pb", "4d", 0.1017, 0.3027, 0.5137], ["Pb", "4d", 0.1969, 0.6032, 0.0178], ["Ti", "1b", 0.5, 0.5, 0.7783], ["O", "1b", 0.5, 0.5, 0.1445], ["O", "2c", 0, 0.5, 0.7655], ["O", "4d", 0.1035, 0.8015, 0.756], ["O", "4d", 0.3024, 0.4041, 0.7497]], "relaxed_in": "r²SCAN+rVV10", "starting_structure": "a calculated one from the Alexandria database"}, "values": {"net_doping_per_cm3": [1e+18, 1e+19, 1e+20, 1e+21], "seebeck_coefficient_microvolt_per_K": {"300 K": [-413, -224, -95, -25], "600 K": [-528, -334, -162, -51], "900 K": [-593, -397, -212, -77]}, "seebeck_coefficient_with_scattering_by_density_of_states_microvolt_per_K": {"300 K": [-355, -162, -50, -4], "600 K": [-449, -255, -100, -7], "900 K": [-513, -317, -142, -14]}, "seebeck_coefficient_by_axis_microvolt_per_K": {"a": {"300 K": [-415, -225, -95, -23], "600 K": [-529, -334, -162, -48], "900 K": [-593, -396, -210, -72]}, "c": {"300 K": [-410, -222, -94, -28], "600 K": [-527, -333, -162, -58], "900 K": [-595, -398, -214, -87]}}, "conductivity_over_relaxation_time_1e18_per_ohm_m_s": {"300 K": [0.055, 0.55, 5.4, 45], "600 K": [0.054, 0.54, 5.3, 43], "900 K": [0.052, 0.52, 5.1, 41]}, "conductivity_over_relaxation_time_by_axis_1e18_per_ohm_m_s": {"a": {"300 K": [0.057, 0.57, 5.6, 46], "600 K": [0.056, 0.56, 5.5, 44], "900 K": [0.054, 0.54, 5.3, 42]}, "c": {"300 K": [0.052, 0.51, 4.9, 43], "600 K": [0.05, 0.5, 4.8, 42], "900 K": [0.048, 0.48, 4.7, 40]}}, "fermi_level_above_the_conduction_band_bottom_eV": {"300 K": [-0.06, 0.01, 0.13, 0.46], "600 K": [-0.18, -0.05, 0.1, 0.45], "900 K": [-0.32, -0.14, 0.06, 0.42]}, "conductivity_mass_in_electron_masses": {"300 K": [0.51, 0.51, 0.52, 0.63], "600 K": [0.52, 0.52, 0.53, 0.65], "900 K": [0.54, 0.54, 0.55, 0.68]}, "seebeck_mass_in_electron_masses": {"300 K": [0.54, 0.55, 0.73, 0.82], "600 K": [0.66, 0.67, 0.74, 0.86], "900 K": [0.72, 0.73, 0.76, 0.89]}, "highest_power_factor_over_relaxation_time_1e10_W_per_m_K2_s": {"300 K": 4.9, "600 K": 15, "900 K": 27}, "doping_at_that_power_factor_per_cm3": {"300 K": 1e+20, "600 K": 2e+20, "900 K": 3e+20}, "seebeck_coefficient_at_that_power_factor_microvolt_per_K": {"300 K": -86, "600 K": -122, "900 K": -128}, "with_a_coefficient_of_at_least_100_microvolt_per_K": {"highest_power_factor_over_relaxation_time_1e10_W_per_m_K2_s": {"300 K": 4.8}, "doping_at_that_power_factor_per_cm3": {"300 K": 9e+19}, "seebeck_coefficient_at_that_power_factor_microvolt_per_K": {"300 K": -101}}, "gap_of_these_bands_eV": 2.31}, "ground_state": {"method": "r²SCAN+rVV10", "program": "dft", "energy_above_hull_meV_per_atom": 64, "magnetic_order": "none"}, "notes_on_the_results": {"notes": ["The bands are r²SCAN's, corrected by a fit to HSE06's own levels at 36 k-points. Near the edges the fit misses a point that is left out of it by about 2 meV, on average.", "The bands have a gap of 2.31 eV, against a gap of 1.90 eV in r²SCAN with spin–orbit coupling.", "Within 0.3 eV of their bottom, the conduction bands have minima at M (one valley) and at M (one valley, 0.09 eV higher). Valleys with a barrier of under 15 meV between them count as one. Where two bands cross, the interpolation can make the crossing look like a valley.", "The sums count the calculated bands' states within 1.2 eV of the band edges, with BoltzTraP2's limit on the Fermi function's argument (fd._FD_XMAX) set to 60. For the second set, our script finds the mean squared velocity at each energy in bins of 0.005 meV, on up to eight randomly shifted k-meshes.", "BoltzTraP2 interpolated the bands from 317 k-points that symmetry leaves distinct, and misses further points near the edges by about 1 meV. The crystal's lattice planes lie up to 9.0 Å apart, so each k-point near a band edge was put on a line of 12 across the zone, at right angles to those planes. As a check, the sums were repeated with lines of half as many, with other random shifts. That changes the given tables of Seebeck coefficients and conductivities by 2% or less, with a coefficient's size taken as at least 86 μV/K and at most 500.", "The highest power factor is sought among the dopings of 10¹⁷ to 10²¹ per cm³ that give the coefficient the carriers' own sign, and leave the Fermi level within 0.5 eV of the gap. At 300 K its coefficient is under 100 μV/K in size, so the carriers' own conduction of heat would leave a poor thermoelectric."]}, "run_times": {"this_property": ["r²SCAN single point, 2 runs (21 atoms): 12 s (24 k-points) and 40 s (108 k-points) on 4 vCPUs.", "r²SCAN single point with band energies (21 atoms, 24 k-points, bands at 42 k-points): 14 s on 16 vCPUs (Intel Xeon).", "r²SCAN single point with band energies, 3 runs (21 atoms, 24 k-points): from 18 s (bands at 22 k-points) to 27 s (bands at 13 k-points) on 4 vCPUs (Intel Xeon), summing to 70 s.", "r²SCAN+SOC single point with band energies, 5 runs (21 atoms, 24 k-points): from 23 s (bands at 6 k-points) to 65 s (bands at 43 k-points) on 16 vCPUs (AMD EPYC), summing to 3.8 min.", "Gaussian-process model of a hybrid's correction to the bands, 3 runs: 1 to 2 s each on 4 vCPUs (AMD EPYC), summing to 5 s.", "HSE06+SOC single point with band energies, 4 runs (21 atoms, 12 k-points, light settings): from 1.7 min (bands at 6 k-points) to 2.7 min (bands at 9 k-points) on 32 vCPUs (AMD EPYC), summing to 8.8 min.", "r²SCAN+SOC single point with band energies, 3 runs (21 atoms, 24 k-points): from 2.0 min (bands at 75 k-points) to 3.7 min (bands at 74 k-points) on 16 vCPUs (Intel Xeon), summing to 9.3 min.", "BoltzTraP2, band interpolation and Boltzmann transport, 2 runs (21 atoms, 18 bands): 18 s (317 irreducible k-points) and 18 s (170 irreducible k-points) on 4 vCPUs (AMD EPYC).", "BoltzTraP2, band interpolation and search for valleys (21 atoms, 18 bands, 99 irreducible k-points): 3 s on 4 vCPUs (AMD EPYC).", "Together these used 8.4 vCPU-hours."]}}